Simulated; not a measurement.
{"formula": "Bi2NiInO6", "space_group": "Pc", "property": "phonon spectrum", "method": {"name": "harmonic phonons by finite displacements in r²SCAN+U", "program": "The DFT code for the forces and phonopy 4.13 for the dynamical matrices, with our own scripts for the force constants, their interpolation and the sums", "known_error": "In our tests of r²SCAN on magnetic insulators, mostly with a U, the highest optical frequency at Γ, without any longitudinal shift, was typically 1% from the measured one and at worst 35% (17 crystals), and the entropy, which lacks the spins' part, up to 22% too low (4). Those tests had phonopy's usual interpolation, and not this one, which hasn't been tested against measurement. It's least sure for the softest sound waves, which it can make too stiff or too soft, and so for the displacements, above all in layers, chains or molecules."}, "notes": ["The force constants are from frozen waves at 8 distinct wavevectors, on a superlattice that is at least 10 Å across.", "The sums over the modes are given whether or not the crystal survives to each temperature, and leave out anharmonicity, thermal expansion and the spins' part.", "An instability between the calculated wavevectors could be missed, as could a weak one to a uniform strain.", "The Debye temperature is that of a Debye spectrum with the same mean frequency, and can lie far from the usual one, which rests on the sound waves.", "Wavevectors q are in the reciprocal axes of the conventional cell.", "The vibrations are calculated without spin–orbit coupling, which can shift them with such heavy atoms.", "The remaining notes are on the crystal's structure and ground state.", "In our tests on oxides of divalent Mn or Ni, the gap in r²SCAN with a U was mostly too narrow, by up to 1.8 eV.", "r²SCAN+U can choose the wrong magnetic order, or give one to a crystal that really has none."], "caution": "Some of these results are doubtful; see the notes after them.", "values": {"has_imaginary_modes": false, "highest_frequency_cm-1": 565, "optical_frequencies_at_gamma_cm-1": [62, 69, 79, 81, 85, 87, 107, 114, 123, 130, 132, 139, 140, 147, 149, 182, 195, 202, 202, 206, 207, 229, 239, 244, 248, 255, 261, 264, 266, 289, 296, 298, 300, 320, 335, 343, 346, 362, 364, 369, 383, 384, 403, 409, 422, 423, 439, 441, 455, 457, 480, 487, 490, 512, 515, 549, 552], "frequencies_at_zone_boundary_cm-1": {"q = (1/2, 0, 0)": [48, 49, 69, 72, 74, 80, 86, 87, 91, 96, 103, 110, 134, 147, 157, 159, 161, 162, 173, 177, 199, 199, 200, 207, 216, 220, 221, 232, 248, 253, 272, 272, 285, 287, 298, 304, 321, 340, 353, 358, 365, 370, 378, 385, 404, 407, 415, 419, 420, 426, 453, 462, 467, 474, 490, 506, 518, 525, 556, 560], "q = (0, 0, 1/2)": [50, 50, 55, 55, 72, 72, 86, 86, 100, 100, 114, 114, 137, 137, 141, 141, 158, 158, 193, 193, 201, 201, 215, 215, 237, 237, 241, 241, 255, 255, 271, 271, 284, 284, 303, 303, 337, 337, 350, 350, 363, 363, 395, 395, 403, 403, 412, 412, 428, 428, 453, 453, 469, 469, 498, 498, 513, 513, 553, 553], "q = (0, 1/2, 0)": [52, 53, 58, 60, 71, 78, 84, 88, 89, 103, 112, 113, 135, 138, 151, 159, 163, 164, 166, 177, 188, 193, 209, 214, 219, 220, 226, 242, 247, 255, 261, 269, 296, 301, 305, 309, 333, 341, 353, 360, 365, 375, 384, 396, 399, 402, 416, 417, 423, 429, 450, 460, 473, 479, 491, 494, 506, 514, 557, 559], "q = (1/2, 1/2, 1/2)": [53, 53, 68, 68, 76, 76, 83, 83, 91, 91, 124, 124, 133, 133, 138, 138, 160, 160, 173, 173, 188, 188, 206, 206, 225, 225, 226, 226, 250, 250, 267, 267, 298, 298, 311, 311, 337, 337, 356, 356, 363, 363, 380, 380, 398, 398, 415, 415, 437, 437, 446, 446, 487, 487, 500, 500, 515, 515, 557, 557], "q = (0, 1/2, 1/2)": [55, 55, 62, 62, 77, 77, 83, 83, 94, 94, 109, 109, 154, 154, 161, 161, 166, 166, 170, 170, 189, 189, 199, 199, 218, 218, 238, 238, 250, 250, 269, 269, 292, 292, 302, 302, 346, 346, 359, 359, 370, 370, 388, 388, 402, 402, 419, 419, 429, 429, 453, 453, 469, 469, 487, 487, 515, 515, 559, 559], "q = (1/2, 1/2, 0)": [56, 56, 68, 69, 76, 79, 85, 85, 93, 93, 108, 112, 126, 133, 149, 152, 159, 166, 178, 181, 191, 192, 203, 205, 213, 215, 225, 230, 247, 247, 271, 281, 284, 286, 305, 310, 341, 343, 352, 355, 365, 369, 385, 390, 406, 412, 414, 420, 427, 430, 443, 451, 474, 488, 490, 492, 516, 519, 558, 565], "q = (1/2, 0, 1/2)": [58, 58, 62, 62, 75, 75, 82, 82, 99, 99, 110, 110, 129, 129, 145, 145, 161, 161, 176, 176, 193, 193, 204, 204, 220, 220, 233, 233, 254, 254, 269, 269, 286, 286, 307, 307, 336, 336, 355, 355, 368, 368, 379, 379, 396, 396, 410, 410, 432, 432, 459, 459, 474, 474, 500, 500, 515, 515, 558, 558]}, "dispersion_cm-1": {"(ζ, 0, 0)": {"ζ = 0": [0, 0, 0, 62, 69, 79, 81, 85, 87, 107, 114, 123, 130, 132, 139, 140, 147, 149, 182, 195, 202, 202, 206, 207, 229, 239, 244, 248, 255, 261, 264, 266, 289, 296, 298, 300, 320, 335, 343, 346, 362, 364, 369, 383, 384, 403, 409, 422, 423, 439, 441, 455, 457, 480, 487, 490, 512, 515, 549, 552], "ζ = 1/4*": [41, 42, 65, 70, 74, 79, 87, 89, 95, 99, 100, 114, 138, 140, 143, 149, 150, 156, 183, 188, 197, 199, 211, 213, 229, 230, 237, 237, 251, 258, 270, 271, 287, 288, 301, 304, 331, 339, 341, 348, 369, 371, 380, 383, 392, 407, 411, 419, 425, 431, 443, 454, 466, 480, 485, 505, 509, 520, 556, 556], "ζ = 1/2": [48, 49, 69, 72, 74, 80, 86, 87, 91, 96, 103, 110, 134, 147, 157, 159, 161, 162, 173, 177, 199, 199, 200, 207, 216, 220, 221, 232, 248, 253, 272, 272, 285, 287, 298, 304, 321, 340, 353, 358, 365, 370, 378, 385, 404, 407, 415, 419, 420, 426, 453, 462, 467, 474, 490, 506, 518, 525, 556, 560]}, "(0, ζ, 0)": {"ζ = 0": [0, 0, 0, 62, 69, 79, 81, 85, 87, 107, 114, 123, 130, 132, 139, 140, 147, 149, 182, 195, 202, 202, 206, 207, 229, 239, 244, 248, 255, 261, 264, 266, 289, 296, 298, 300, 320, 335, 343, 346, 362, 364, 369, 383, 384, 403, 409, 422, 423, 439, 441, 455, 457, 480, 487, 490, 512, 515, 549, 552], "ζ = 1/4*": [31, 34, 59, 68, 72, 75, 82, 85, 87, 103, 109, 116, 132, 136, 148, 151, 152, 156, 178, 190, 193, 200, 205, 210, 222, 234, 235, 246, 252, 256, 265, 276, 291, 294, 305, 309, 327, 333, 346, 352, 365, 371, 376, 390, 391, 400, 405, 420, 426, 437, 449, 456, 469, 469, 487, 497, 508, 515, 550, 559], "ζ = 1/2": [52, 53, 58, 60, 71, 78, 84, 88, 89, 103, 112, 113, 135, 138, 151, 159, 163, 164, 166, 177, 188, 193, 209, 214, 219, 220, 226, 242, 247, 255, 261, 269, 296, 301, 305, 309, 333, 341, 353, 360, 365, 375, 384, 396, 399, 402, 416, 417, 423, 429, 450, 460, 473, 479, 491, 494, 506, 514, 557, 559]}, "(0, 0, ζ)": {"ζ = 0": [0, 0, 0, 62, 69, 79, 81, 85, 87, 107, 114, 123, 130, 132, 139, 140, 147, 149, 182, 195, 202, 202, 206, 207, 229, 239, 244, 248, 255, 261, 264, 266, 289, 296, 298, 300, 320, 335, 343, 346, 362, 364, 369, 383, 384, 403, 409, 422, 423, 439, 441, 455, 457, 480, 487, 490, 512, 515, 549, 552], "ζ = 1/4*": [28, 29, 46, 69, 69, 74, 80, 86, 101, 107, 107, 121, 135, 137, 141, 144, 151, 151, 189, 195, 200, 205, 206, 215, 230, 237, 243, 246, 250, 264, 268, 271, 284, 293, 299, 301, 327, 333, 347, 350, 362, 364, 384, 386, 393, 405, 408, 419, 421, 435, 447, 456, 457, 478, 492, 494, 512, 515, 551, 553], "ζ = 1/2": [50, 50, 55, 55, 72, 72, 86, 86, 100, 100, 114, 114, 137, 137, 141, 141, 158, 158, 193, 193, 201, 201, 215, 215, 237, 237, 241, 241, 255, 255, 271, 271, 284, 284, 303, 303, 337, 337, 350, 350, 363, 363, 395, 395, 403, 403, 412, 412, 428, 428, 453, 453, 469, 469, 498, 498, 513, 513, 553, 553]}}, "density_of_states": {"bin_width_cm-1": 40, "percent_of_modes": [0, 9, 10, 8, 8, 10, 7, 7, 7, 8, 8, 6, 7, 3, 1]}, "mean_frequency_cm-1": 275, "mean_frequency_by_element_cm-1": {"Bi": 108, "Ni": 211, "In": 170, "O": 360}, "debye_temperature_of_the_mean_frequency_K": 528, "widest_gap_cm-1": 24, "branch_groups": [{"branches": 58, "range_cm-1": [0, 525], "kinetic_energy_percent": {"O": 59, "Bi": 21, "In": 10, "Ni": 10}}, {"branches": 2, "range_cm-1": [549, 565], "kinetic_energy_percent": {"O": 98}}], "zero_point_energy_meV_per_atom": 51.2, "vibrational_free_energy_meV_per_atom": {"50 K": 51, "100 K": 48, "200 K": 36, "298 K": 15, "600 K": -90, "1000 K": -286}, "vibrational_entropy_J_per_K_mol_atoms": {"50 K": 2.3, "100 K": 7.2, "200 K": 16.9, "298 K": 24.7, "600 K": 40.5, "1000 K": 52.9}, "isochoric_heat_capacity_J_per_K_mol_atoms": {"50 K": 4.4, "100 K": 10.2, "200 K": 17.7, "298 K": 21.0, "600 K": 23.8, "1000 K": 24.5}, "isochoric_specific_heat_at_298_K_J_per_g_K": 0.306, "mean_on_site_force_constant_N_per_m": {"Bi": 202, "Ni": 172, "In": 244, "O": 135}, "rms_displacement_along_one_axis_at_298_K_Å": {"Bi": 0.076, "Ni": 0.07, "In": 0.07, "O": 0.088}, "rms_displacement_along_one_axis_at_0_K_Å": {"Bi": 0.031, "Ni": 0.04, "In": 0.033, "O": 0.059}, "rms_displacement_by_axis_at_298_K_Å": {"Bi": {"a": 0.072, "b": 0.072, "c": 0.081}, "Ni": {"a": 0.068, "b": 0.074, "c": 0.067}, "In": {"a": 0.073, "b": 0.067, "c": 0.07}, "O": {"a": 0.085, "b": 0.089, "c": 0.088}}}, "structure": {"cell": {"a": 5.467, "b": 5.913, "c": 9.606, "beta": 124.46}, "sites": [["Bi", "2a", 0, 0.1953, 0], ["Bi", "2a", 0.4476, 0.2959, 0.4679], ["Ni", "2a", 0.714, 0.2549, 0.2253], ["In", "2a", 0.2167, 0.2475, 0.729], ["O", "2a", 0.0796, 0.0822, 0.2632], ["O", "2a", 0.3399, 0.4296, 0.1813], ["O", "2a", 0.4381, 0.0315, 0.6442], ["O", "2a", 0.6042, 0.3005, 0.9833], ["O", "2a", 0.8325, 0.1877, 0.4674], ["O", "2a", 0.9456, 0.4255, 0.7933]], "relaxed_in": "r²SCAN+U (U = 2.4 eV on Ni)", "starting_structure": "a calculated one from the Alexandria database"}, "ground_state": {"method": "r²SCAN+U", "program": "dft", "energy_above_hull_meV_per_atom": 81, "magnetic_order": "antiferromagnetic"}, "notes_on_the_results": {"notes": ["For the interpolation, each force constant is shared among its pair's periodic images, with weights that fall as the seventh power of their distance, and the shares are then adjusted to meet Born and Huang's conditions of rotational invariance and zero stress. That leaves the modes at the superlattice's own wavevectors as they were calculated.", "No Born charges could be had, so the LO–TO splitting is left out near Γ, and the top of each band of modes may be too low. So may the highest frequency, and any gap between the bands may be too wide or not be real.", "The zone's boundary is listed only where a wave doubles the cell. The softest mode there has 85% of its kinetic energy on Bi.", "The forces are those of its calculated antiferromagnetic order at 0 K.", "The dispersion's lines are in the reciprocal axes of the conventional cell, and run from Γ up to the wave that doubles the primitive cell. A point with * is interpolated, which is least sure for the lowest branches, and can make a real mode imaginary, or an imaginary one real. Without the LO–TO splitting, its longitudinal modes may be too low at ζ = 0, and any interpolated point is less sure.", "The remaining notes are on the crystal's structure and ground state.", "The crystal's relaxation began in space group P2_1/c with 20 atoms in the primitive cell, and didn't keep that symmetry.", "Against the structure on which the magnetic orders were first compared, the lowest one's relaxation shifts atoms by up to 0.18 Å."]}, "run_times": {"this_property": ["r²SCAN+U single point, 273 runs (spin-polarised): from 1.8 min (40 atoms, 128 k-points) to 31 min (80 atoms, 64 k-points) on 16 vCPUs, summing to 56 h.", "PBEsol+U single point, 5 runs (spin-polarised): from 14 s (40 atoms, 24 k-points) to 2.5 min (40 atoms, 96 k-points) on 16 vCPUs, summing to 6.3 min.", "PBEsol+U search for the lowest filling of the orbitals (40 atoms, 6 k-points, spin-polarised, light settings): 85 s on 4 vCPUs (Intel Xeon).", "PBEsol+U relaxation (40 atoms, 36 k-points, spin-polarised, 7 steps): 45 s on 16 vCPUs (AMD EPYC).", "PBEsol+U single point with band energies, 2 runs (20 atoms, 350 k-points, spin-polarised): 45 s (bands at 89 k-points) and 4.2 min (bands at 262 k-points) on 16 vCPUs.", "phonopy, phonon spectrum and thermal properties from given force constants (20 atoms): 2 s on 4 vCPUs (AMD EPYC).", "phonopy, phonon spectrum and thermal properties from given force constants (20 atoms): 3 s on 1 vCPU (Intel Xeon).", "phonopy, phonon density of states from given force constants (20 atoms): 1 s on 1 vCPU (Intel Xeon).", "phonopy, phonon dispersion from given force constants (20 atoms): 1 s on 1 vCPU (Intel Xeon).", "Together these used 901 vCPU-hours."]}}